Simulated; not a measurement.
{"formula": "SmAu2Al2", "space_group": "P4/nmm", "property": "relaxed structure and formation energy", "method": {"name": "r²SCAN", "program": "our DFT code", "known_error": "On compounds of trivalent lanthanides with 4f in the core in our tests, it missed measured volumes by 1.5% and five formation enthalpies by 0.1 eV per atom on average. Its competing phases and elements may have used one too. Put on one zero, their energies agreed within 0.13 meV per atom in nine of ten, but about one magnetic run in fifty ended in another state."}, "notes": ["A learned potential took the relaxation's first steps, and DFT finished it. No distortion of lower symmetry was looked for, except any that an order of spins or orbitals brings, so the crystal may be unstable against one.", "The values with spin–orbit coupling rest on a further run, with no atom moved. All the others leave it out. The coupling's change in the states at the Fermi level is from a coarse mesh of k-points, which in our tests left it up to 0.06 per eV per atom off.", "The hull is built from a list of measured and predicted phases of these elements, in the same method. Most of those were relaxed by a learned potential and then loosely by DFT, which in a few left the potential's cell as it was.", "The states at the Fermi level are averaged over about 0.1 eV.", "A label such as Au1 counts that element's sites, in the structure's order.", "Our list of phases has no other structure of this formula, so none was compared.", "Sm is calculated as trivalent, with its 4f electrons held in the core, so their moment and levels are left out. Its PAW file is pslibrary's, regenerated with an added f projector that was set by agreement with VASP.", "Holding 4f in the core leaves false steps in formation energy from one lanthanide to the next. The energy above the hull mostly cancels these steps. A frozen 4f shell overstates the lanthanides' contraction. In our r²SCAN tests against measured cells, insulators' volumes were typically 2% too large with Pr or Nd and 1 to 2% too small with Dy to Tm, against 0.5% too large with Y, La or Lu.", "Its values with spin–orbit coupling are our DFT code's without it, plus the changes that VASP finds in r²SCAN, since our DFT code can't add it with our PAW files that hold 4f electrons in the core."], "structure": {"origin_choice": 2, "cell": {"a": 4.357, "c": 10.449}, "sites": [["Sm", "2c", 0.25, 0.25, 0.2492], ["Au", "2a", 0.75, 0.25, 0], ["Au", "2c", 0.25, 0.25, 0.6316], ["Al", "2b", 0.75, 0.25, 0.5], ["Al", "2c", 0.25, 0.25, 0.8688]], "relaxed_in": "r²SCAN", "before_relaxation": {"source": "a calculated one from the Materials Project", "space_group": "P4/nmm", "origin_choice": 2, "cell": {"a": 4.346, "c": 10.495}, "sites": [["Sm", "2c", 0.25, 0.25, 0.249], ["Au", "2a", 0.75, 0.25, 0], ["Au", "2c", 0.25, 0.25, 0.6313], ["Al", "2b", 0.75, 0.25, 0.5], ["Al", "2c", 0.25, 0.25, 0.868]]}}, "values": {"formation_energy_eV_per_atom": -0.816, "energy_above_hull_meV_per_atom": 0, "band_gap_eV": 0.0, "states_at_fermi_level_per_eV_per_atom": 0.43, "unenhanced_sommerfeld_coefficient_mJ_per_K2_per_mol_of_atoms": 1.01, "density_g_per_cm3": 10.02, "volume_Å3_per_atom": 19.84, "magnetic_order_without_4f_moments": "none", "formation_energy_with_spin_orbit_eV_per_atom": -0.818, "band_gap_with_spin_orbit_eV": 0.0, "states_at_fermi_level_with_spin_orbit_per_eV_per_atom": 0.42, "dimensions_of_bonding": 3, "is_polar": false, "nearest_neighbours_Å": {"Au–Al": 2.48, "Sm–Al": 3.32}, "neighbours": {"Sm": "8 Al (4 at 3.32 and 4 at 3.41 Å) and 8 Au (4 at 3.32 and 4 at 3.40 Å)", "Au1": "4 Al at 2.57 Å, 4 Au at 3.08 Å and 4 Sm at 3.40 Å [distorted cuboctahedron]", "Au2": "5 Al (1 at 2.48 and 4 at 2.58 Å) and 4 Sm at 3.32 Å", "Al1": "4 Au at 2.58 Å, 4 Al at 3.08 Å and 4 Sm at 3.41 Å [distorted cuboctahedron]", "Al2": "5 Au (1 at 2.48 and 4 at 2.57 Å) and 4 Sm at 3.32 Å"}, "lowest_mixture_of_other_formulas": [{"formula": "Sm2Au3Al5", "space_group": "Ibam", "share_of_atoms": 0.609, "formation_energy_eV_per_atom": -0.764, "structure_is_from": "OQMD"}, {"formula": "Sm3Au8Al3", "space_group": "C2/m", "share_of_atoms": 0.365, "formation_energy_eV_per_atom": -0.781, "structure_is_from": "Alexandria"}, {"formula": "AuAl2", "space_group": "Fm-3m", "share_of_atoms": 0.026, "formation_energy_eV_per_atom": -0.483, "structure_is_from": "the Materials Project"}], "energy_above_that_mixture_meV_per_atom": -53}, "notes_on_the_results": {"notes": ["The formation energy is relative to rhombohedral Sm, fcc Au and fcc Al.", "The relaxed crystal is itself among the listed phases, one from the Materials Project, and the Materials Project or the COD lists a sample in its space group.", "No lower state came from starting with parallel or opposed spins."]}, "run_times": {"relaxation_and_ground_state": ["The learned potential PET-OMat, first guess at the structure, which DFT may not use (10 atoms): 13 s on 4 vCPUs (AMD EPYC).", "Our DFT code, r²SCAN single point, 8 runs (10 atoms): from 10 s (192 k-points, light settings) to 36 s (192 k-points, spin-polarised, light settings) on 4 vCPUs, summing to 2.2 min.", "Our DFT code, r²SCAN single point, 4 runs (20 atoms, spin-polarised, light settings): from 13 s (98 k-points) to 23 s (96 k-points) on 16 vCPUs (AMD EPYC), summing to 64 s.", "Our DFT code, r²SCAN relaxation, 2 runs (10 atoms): 6 s (196 k-points, 5 steps) and 9 s (432 k-points, 4 steps) on 16 vCPUs (AMD EPYC).", "Our DFT code, r²SCAN single point with band energies (10 atoms, 256 k-points, bands at 115 k-points): 12 s on 16 vCPUs (AMD EPYC)."]}}